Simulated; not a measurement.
{"formula": "GaAl7N8", "space_group": "Cm", "property": "point defect", "of": {"defect": "N vacancy", "site": ["N", "4b", 0.1471, 0.2547, 0.1709]}, "method": {"name": "DD-RSH-CAM supercell at one k-point, with the atoms relaxed from where r²SCAN left them after a search in PBEsol, and corrected for its size, with r²SCAN's changes of energy in a larger supercell of 128 atoms", "program": "VASP 6.6.1, with our DFT code for the band gap and the permittivities, and pydefect 0.10.1 for the correction", "known_error": "Seven anion vacancies' levels were 0.2 eV from measured ones on average; those tests had no larger supercell and no relaxation in the hybrid."}, "notes": ["An element's sites are numbered in the order in which the structure lists them.", "The remaining notes are on the crystal's structure and ground state.", "The gap in r²SCAN is typically 20 to 30% too narrow, by our tests."], "caution": "Some of these results are doubtful; see the notes after them.", "values": {"host_band_gap_eV": 6.05, "stable_charges": [3, 2, 1, 0, -1, -2], "transition_levels": [{"charges": "+3/+2", "above_valence_band_eV": 1.32, "below_conduction_band_eV": 4.73}, {"charges": "+2/+1", "above_valence_band_eV": 1.37, "below_conduction_band_eV": 4.68}, {"charges": "+1/0", "above_valence_band_eV": 4.65, "below_conduction_band_eV": 1.4}, {"charges": "0/-1", "above_valence_band_eV": 5.12, "below_conduction_band_eV": 0.93}, {"charges": "-1/-2", "above_valence_band_eV": 5.8, "below_conduction_band_eV": 0.25}], "capture_of_a_carrier": {"charge_before": 0, "captures": "hole", "zero_phonon_line_eV": 4.65, "relaxation_energy_eV": 0.93, "mean_phonon_energy_meV": 64, "huang_rhys_factor": 14.4, "classical_barrier_to_nonradiative_capture_eV": 3.71, "emission_peak_if_radiative_eV": 3.72, "emission_width_at_300_K_eV": 0.63}}, "structure": {"cell": {"a": 10.018, "b": 6.231, "c": 7.364, "beta": 132.88}, "sites": [["Ga", "2a", 0, 0, 0], ["Al", "2a", 0.0854, 0, 0.6667], ["Al", "2a", 0.5012, 0, 0.0005], ["Al", "2a", 0.5827, 0, 0.666], ["Al", "4b", 0.2511, 0.2502, 0.5007], ["Al", "4b", 0.3348, 0.2494, 0.1681], ["N", "2a", 0.3109, 0, 0.0007], ["N", "2a", 0.3929, 0, 0.6667], ["N", "2a", 0.8053, 0, 1], ["N", "2a", 0.8928, 0, 0.6602], ["N", "4b", 0.0613, 0.2506, 0.5007], ["N", "4b", 0.1471, 0.2547, 0.1709]], "relaxed_in": "r²SCAN", "starting_structure": "an ordered model of a disordered alloy, made by putting other elements into a structure from the Materials Project or the Crystallography Open Database and relaxing it with the learned potential PET-OMat"}, "ground_state": {"method": "r²SCAN", "program": "our DFT code", "energy_above_hull_meV_per_atom": 3, "magnetic_order": "none"}, "notes_on_the_results": {"notes": ["Charges from +3 to −3 were calculated, in a supercell of 64 atoms whose images lie 9.6 Å apart. There, at one mean-value k-point, away from Γ, VASP relaxed 57 defect structures with PBEsol, and then, with r²SCAN, the best at each charge that the defect held. A relaxation stops, often at its first step in the second functional, once it is predicted to gain under 4 meV more in the first or 8 meV in the second, and that gain is counted. One that runs out of steps may have up to 50 meV left. The size correction (after Kumagai and Oba) uses a static permittivity of 7.9 to 9.2 by axis. Each of three sites of N had its own search through the charges. The numbers here are for the site N6, on which the defect costs least in r²SCAN, to within 0.1 eV, in mid-gap. Of the six sites that N has, only three were calculated.", "VASP then relaxed the perfect cell and seven of the defect's structures in DD-RSH-CAM, on the same lattice. The perfect cell's atoms moved by up to 0.01 Å, which gained 0.01 eV, and the defect's structures were given the same moves beforehand. The valence-band top is the perfect cell's highest level, moved by r²SCAN's step from its k-point to the true top, and the gap of 6.1 eV is DD-RSH-CAM's by our DFT code. DD-RSH-CAM's share of exact exchange falls from 100% at short range to 23% at long range, which is the inverse of the crystal's electronic permittivity, and is half way between at 0.3 Å.", "With r²SCAN, VASP also relaxed the states that are stable or nearly so in a larger supercell, of 128 atoms whose images lie 11.8 Å apart, and corrected them likewise. That changed their energies by +0.10 eV at +3, +0.12 eV at +2, +0.08 eV at +1, +0.08 eV at 0, +0.12 eV at −1 and +0.06 eV at −2. DD-RSH-CAM wasn't run in that cell, and its energies at those charges are given the same changes.", "As the Fermi level rises through the gap, the defect's charge goes from +3 to +2, then +1, then 0, then −1, then −2. (+3/+2) lies 1.32 eV above the valence-band top and 4.73 eV below the conduction-band bottom. (+2/+1) lies 1.37 eV above the valence-band top and 4.68 eV below the conduction-band bottom. (+1/0) lies 4.65 eV above the valence-band top and 1.40 eV below the conduction-band bottom. (0/−1) lies 5.12 eV above the valence-band top and 0.93 eV below the conduction-band bottom. (−1/−2) lies 5.80 eV above the valence-band top and 0.25 eV below the conduction-band bottom.", "Counting from the valence-band top, the study from r²SCAN's energies, in HSE06's gap of 5.2 eV, has (+3/+2) at 0.76 eV; (+2/+1) at 0.85 eV; (+1/0) at 4.00 eV; (0/−1) at 4.59 eV; (−1/−2) at 5.15 eV. That puts (+3/+2) 4.47 eV, (+2/+1) 4.38 eV, (+1/0) 1.23 eV, (0/−1) 0.64 eV and (−1/−2) 0.08 eV below HSE06's conduction-band bottom.", "At a charge of +3, its 3 nearest Al (at first 1.89 Å away) move by 0.4 to 0.6 Å outwards, and its nearest Ga (at first 1.93 Å away) moves about 0.4 Å outwards. At a charge of +2, with one unpaired electron, its 3 nearest Al (at first 1.89 Å away) move by 0.2 to 0.5 Å outwards, and its nearest Ga (at first 1.93 Å away) moves about 0.15 Å outwards. At a charge of +1, its 3 nearest Al (at first 1.89 Å away) move about 0.1 Å outwards, and its nearest Ga (at first 1.93 Å away) moves about 0.1 Å inwards. At a charge of 0, with one unpaired electron and 44% of the atoms' spin on one Ga and two Al, its 3 nearest Al (at first 1.89 Å away) move by under 0.05 Å on average, and its nearest Ga (at first 1.93 Å away) moves about 0.1 Å inwards. At a charge of −1, its 3 nearest Al (at first 1.89 Å away) move about 0.05 Å inwards, and its nearest Ga (at first 1.93 Å away) moves about 0.1 Å inwards.", "The defect's own relaxation in DD-RSH-CAM gained 0.02 eV at +3, 0.02 eV at +2, 0.01 eV at +1, 0.01 eV at 0, 0.02 eV at −1, 0.02 eV at −2 and 0.03 eV at −3.", "At a charge of 0 the defect can capture a hole from the valence-band top, which frees 4.65 eV. The atoms then move, by 1.9 amu^½ Å in mass-weighted distance, and give 0.93 eV to phonons, so the emission peaks at 3.72 eV. Of that relaxation, 0.25 eV is the correction for the cell's size, mostly for the ions' polarisation beyond it. The motion and its forces are only those within the cell. By the forces that set off that motion, the phonons' mean energy is 64 meV, and so the Huang–Rhys factor is 14. That makes the band 0.58 eV wide at half its height in the cold, and 0.63 eV at 300 K. The two states' parabolas cross 3.7 eV up, which is the classical barrier to capture without light. Any error in DD-RSH-CAM's gap passes into these energies. Stiff modes rule the phonons' mean energy, so the Huang–Rhys factor is a lower bound. This hybrid's light wasn't checked against measurement.", "That near the conduction-band bottom, and at so high a charge, (−1/−2) may not lie in the gap at all, given the error of the correction for the cell's size.", "The levels on the other sites are only for information, and are from r²SCAN's energies in the first supercell, counted from HSE06's valence-band top. On N3 it costs 0.07 eV more in mid-gap, and has (+3/+2) at 0.61 eV; (+2/+1) at 0.81 eV; (+1/0) at 3.99 eV; (0/−1) at 4.56 eV; (−1/−2) at 5.04 eV. On N5 it costs 0.62 eV more in mid-gap, and has (+3/+2) at 0.76 eV; (+2/+1) at 0.99 eV; (+1/0) at 4.13 eV; (0/−1) at 4.80 eV.", "The charge +2 is stable by only 0.03 eV, which is within this method's error, so it may not be stable at all."]}, "run_times": {"this_property": ["Our DFT code, r²SCAN DFPT permittivity and Born charges with their ground state (16 atoms, 63 k-points, 63-point k-mesh for the density and further k-points of its own for the field's response): 26 s on 4 vCPUs (Intel Xeon 6975P-C).", "Our DFT code, RPA@r²SCAN dielectric matrix at one q-point with its ground state (16 atoms, 4 k-points, 703 empty bands, 150 eV screening cutoff): 12 s on 16 vCPUs (AMD EPYC).", "Our DFT code, DD-RSH-CAM single point (16 atoms, 32 k-points): 19 s on 16 vCPUs (AMD EPYC 9R45).", "Our DFT code, r²SCAN single point (16 atoms, 63 k-points): 11 s on 4 vCPUs (Intel Xeon Platinum 8259CL).", "Our DFT code, HSE06 single point (16 atoms, 32 k-points): 27 s on 16 vCPUs (Intel Xeon).", "Our DFT code, r²SCAN single point with band energies (16 atoms, 108 k-points, bands at 4 k-points): 22 s on 4 vCPUs (Intel Xeon Platinum 8259CL).", "Our DFT code, r²SCAN DFPT Γ-point phonons, permittivity and Born charges with their ground state (16 atoms, 63 k-points, 63-point k-mesh for the density and further k-points of its own for the field's response): 81 s on 4 vCPUs (Intel Xeon 6975P-C).", "pydefect, finite-size charge corrections, 79 runs: 1 to 4 s each on 4 vCPUs, summing to 2.8 min.", "Its runs, timed or not, include those on the perfect crystal, and the semilocal search for the defect's structures."]}}